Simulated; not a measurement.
{"formula": "Zn7P10", "space_group": "Fdd2", "property": "point defect", "of": {"defect": "P vacancy", "site": ["P", "16b", 0.0439, 0.4402, 0.8615]}, "method": {"name": "DD-RSH-CAM supercell at one k-point, with the atoms held where r²SCAN left them after a search in PBEsol, and corrected for its size", "program": "VASP 6.6.1, with our DFT code for the band gap and the permittivities, and pydefect 0.10.1 for the correction"}, "notes": ["VASP then ran DD-RSH-CAM on four of the defect's structures and on the perfect cell, with the atoms held. Those are the states that were stable in r²SCAN or might become so, and the hybrid hasn't tested any other charge. The valence-band top is the perfect cell's highest level, moved by r²SCAN's step from its k-point to the true top, and the gap of 2.1 eV is DD-RSH-CAM's by our DFT code. DD-RSH-CAM's share of exact exchange falls from 100% at short range to 8% at long range, which is the inverse of the crystal's electronic permittivity, and is half way between at 0.4 Å.", "The remaining notes are on the crystal's structure and ground state.", "The gap in r²SCAN is typically 20 to 30% too narrow, by our tests."], "caution": "Some of these results are doubtful; see the notes after them.", "structure": {"cell": {"a": 21.507, "b": 26.074, "c": 4.36}, "sites": [["Zn", "8a", 0, 0, 0], ["Zn", "16b", 0.0002, 0.2019, 0.4709], ["Zn", "16b", 0.1117, 0.2896, 0.6666], ["Zn", "16b", 0.1204, 0.4226, 0.2698], ["P", "16b", 0.036, 0.1376, 0.821], ["P", "16b", 0.0416, 0.0611, 0.6375], ["P", "16b", 0.0439, 0.4402, 0.8615], ["P", "16b", 0.0497, 0.3696, 0.5967], ["P", "16b", 0.0798, 0.2482, 0.2149]], "relaxed_in": "r²SCAN", "starting_structure": "a calculated one from the Materials Cloud three-dimensional crystals database, as copied in the data set Massive Atomic Diversity"}, "values": {"host_band_gap_eV": 2.07, "stable_charges": [1, -1], "further_charges_may_be_stable": true, "transition_levels": [{"charges": "+1/-1", "above_valence_band_eV": 1.04, "below_conduction_band_eV": 1.03}]}, "ground_state": {"method": "r²SCAN", "program": "our DFT code", "energy_above_hull_meV_per_atom": 71, "magnetic_order": "none"}, "notes_on_the_results": {"notes": ["Charges from +3 to −1 were calculated, in a supercell of 102 atoms whose images lie 12.6 Å apart. There, at one mean-value k-point, away from Γ, VASP relaxed 16 defect structures with PBEsol, and then, with r²SCAN, the best at each charge that the defect held. A relaxation stops, often at its first step in the second functional, once it is predicted to gain under 4 meV more in the first or 8 meV in the second, and that gain is counted. One that runs out of steps may have up to 50 meV left. The size correction (after Kumagai and Oba) uses a static permittivity of 18 to 20 by axis. Of three sites it is on the one that is lowest at a charge of +1, by 0.12 and 0.38 eV in PBEsol. Its other charges were started only there, and on another site its levels may differ. Of the five sites that P has, only three were calculated.", "As the Fermi level rises through the gap, the defect's charge seems to go from +1 to −1. (+1/−1) lies 1.04 eV above the valence-band top and 1.03 eV below the conduction-band bottom. It takes more than one electron at once (negative U), and there the charge 0 lies 0.20 eV higher.", "Counting from the valence-band top, the study from r²SCAN's energies, in HSE06's gap of 2.1 eV, has (+1/−1) at 0.93 eV. That puts (+1/−1) 1.18 eV below HSE06's conduction-band bottom.", "At a charge of +1, its 2 nearest P (at first 2.19 Å away) move about 0.55 Å inwards, and its 2 nearest Zn (at first 2.41 to 2.47 Å away) move about 0.5 Å outwards, and two P have formed a bond of 2.34 Å. At a charge of −1, its 2 nearest P (at first 2.19 Å away) move about 0.1 Å inwards, and its 2 nearest Zn (at first 2.41 to 2.47 Å away) move by up to 0.5 Å outwards and 0.2 Å inwards.", "The study in r²SCAN has these doubts, which the hybrid hasn't tested. A separate search, for the crystal's doping limits, found this defect lower, with a formation energy at the valence-band top of −0.53 eV at a charge of +3 and 6.12 eV at −3, though perhaps on another site. So a stable charge or a level may be missing or wrong here."], "on_the_method": {"known_error": "This sort of defect wasn't checked systematically, but donors' levels deeper than 0.1 eV were 0.4 eV from measured ones on average, and anion vacancies' 0.2 eV."}}, "run_times": {"this_property": ["Our DFT code, r²SCAN DFPT permittivity and Born charges with their ground state (34 atoms, 36 k-points, 243-point k-mesh for the density and further k-points of its own for the field's response): 4.0 min on 16 vCPUs (AMD EPYC).", "Our DFT code, RPA@r²SCAN dielectric matrix at one q-point with its ground state (34 atoms, 3 k-points, 2,550 empty bands, 100 eV screening cutoff): 7.3 min on 16 vCPUs (AMD EPYC).", "Our DFT code, DD-RSH-CAM single point (34 atoms, 24 k-points): 2.6 min on 32 vCPUs (AMD EPYC).", "Our DFT code, DD-RSH-CAM's screened stand-in single point with band energies (34 atoms, 24 k-points, bands at 4 k-points): 5.3 min on 32 vCPUs (AMD EPYC).", "Our DFT code, r²SCAN single point (34 atoms, 24 k-points): 27 s on 4 vCPUs (AMD EPYC).", "Our DFT code, HSE06 single point with band energies (34 atoms, 24 k-points, bands at 4 k-points): 5.6 min on 32 vCPUs (AMD EPYC).", "Our DFT code, r²SCAN single point with band energies (34 atoms, 40 k-points, bands at 4 k-points): 17 s on 16 vCPUs (AMD EPYC).", "Our DFT code, r²SCAN DFPT Γ-point phonons, permittivity and Born charges with their ground state (34 atoms, 36 k-points, 243-point k-mesh for the density and further k-points of its own for the field's response): 6.6 min on 16 vCPUs (AMD EPYC).", "pydefect, finite-size charge corrections, 34 runs: 2 to 6 s each on 4 vCPUs, summing to 92 s.", "Its runs, timed or not, include those on the perfect crystal, and the semilocal search for the defect's structures."]}}